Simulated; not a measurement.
{"formula": "Cs4KI5", "space_group": "I4/mmm", "property": "Bader charges", "method": {"name": "r²SCAN+rVV10, with Bader's analysis of the density", "program": "our DFT code", "known_error": "In our tests on over 100 crystals, our DFT code's and VASP's mean charges of an element differed by 0.01 e in the median, and by about 0.3 e at most, in perchlorates, where our DFT code's match a calculation with all the electrons."}, "notes": ["A Bader charge is not an oxidation state: in a salt it's usually smaller, and in an alloy it also counts how the atoms share the space.", "Our own script averages the atoms' charges, and gives any maximum of the density on a bond between two like atoms of a non-metal or metalloid to those atoms.", "The values leave out spin–orbit coupling.", "The remaining notes are on the crystal's structure and ground state.", "The gap of a halide in r²SCAN+rVV10 is typically 25 to 35% too narrow, by our tests.", "With spin–orbit coupling a gap in r²SCAN+rVV10 is usually too narrow, so it needn't be nearer the real one than the gap without."], "structure": {"cell": {"a": 5.36, "c": 37.693}, "sites": [["Cs", "4e", 0, 0, 0.1977], ["Cs", "4e", 0, 0, 0.4011], ["K", "2a", 0, 0, 0], ["I", "2b", 0, 0, 0.5], ["I", "4e", 0, 0, 0.0946], ["I", "4e", 0, 0, 0.2994]], "relaxed_in": "r²SCAN+rVV10", "starting_structure": "a calculated one from the Alexandria database"}, "values": {"mean_charges_e": {"Cs": 0.81, "K": 0.86, "I": -0.82}, "mean_basin_volumes_Å3": {"Cs": 41.8, "K": 26.1, "I": 64.7}}, "ground_state": {"method": "r²SCAN+rVV10", "program": "our DFT code", "energy_above_hull_meV_per_atom": 47, "magnetic_order": "none"}, "notes_on_the_results": {"notes": ["The basins leave out 5% of the cell, where the density is under 0.001 electrons per bohr³."]}, "run_times": {"this_property": ["Our DFT code, r²SCAN+rVV10 single point with Bader charges (10 atoms, 81 k-points): 55 s on 4 vCPUs (Intel Xeon)."]}}